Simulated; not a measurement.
{"formula": "TiMnRhIr", "space_group": "F-43m", "property": "magnetocrystalline anisotropy and orbital moments", "method": {"name": "r²SCAN with spin–orbit coupling, by second variation with a local stand-in for r²SCAN's exchange–correlation kernel in the spins' response", "program": "dft", "known_error": "We haven't tested its orbital moments against measurements."}, "notes": ["Orbital moments are means over a site's atoms, within atomic spheres, in second variation, and positive where parallel to the atom's spin.", "The finest k-mesh has 729 points, with 45 empty bands and a smearing of 0.1 eV.", "The remaining notes are on the crystal's structure and ground state.", "r²SCAN can give a metal moments that are too large, or that the real one lacks, and can choose the wrong order."], "values": {"anisotropy_constant_MJ_per_m3": null, "spin_magnetisation_T": 1.0, "orbital_moments_μB": {"spins along a": {"Mn": 0.021, "Rh": 0.021, "Ir": 0.023}}}, "structure": {"cell": {"a": 6.132}, "sites": [["Ti", "4a", 0, 0, 0], ["Mn", "4b", 0.5, 0.5, 0.5], ["Rh", "4c", 0.25, 0.25, 0.25], ["Ir", "4d", 0.75, 0.75, 0.75]], "relaxed_in": "r²SCAN", "starting_structure": "a calculated one from the Alexandria database"}, "ground_state": {"method": "r²SCAN", "program": "dft", "energy_above_hull_meV_per_atom": 0, "magnetic_order": "ferromagnetic"}, "notes_on_the_results": {"notes": ["Spin–orbit coupling is added to the collinear state by second variation. In r²SCAN the spin moments within atomic spheres are Ti 0.08, Mn 3.96, Rh 0.54, Ir 0.36 μB.", "The crystal and its order are cubic, so to second order in the coupling no direction is favoured. The fourth-order constant that is left isn't calculated. In a metal it is usually some hundredths of a MJ/m³, but can be much more where an atom has a large orbital moment."]}, "run_times": {"this_property": ["r²SCAN single point with force-theorem magnetic anisotropy (4 atoms, 9×9×9 k-mesh, spin-polarised): 30 s on 4 vCPUs (AMD EPYC)."]}}